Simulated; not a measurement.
{"formula": "C16H14N4", "space_group": "P-1", "property": "orbital make-up of the electronic states", "method": {"name": "r²SCAN+rVV10, with Löwdin's projections of the states", "program": "our DFT code", "known_error": "In our tests on 61 crystals, our DFT code and VASP agreed within 0.05 eV on a centre and 1 point on a share nine times in ten, but another choice of orbitals often changes a share by 10 to 60% of itself, and typically moves a centre by 0.1 eV, or by 0.3 for an early metal's d and 0.7 for a metal's p."}, "notes": ["Our DFT code projects the states on free atoms' orbitals, made orthogonal by Löwdin's method, and our own script averages over energy, so counts and shares are approximate.", "A shell's centre is the mean energy of the middle 80% of its filled states, over all its element's atoms, and its marks are the means around their 10% and 90% points. Its count includes its share of the bonds, so a formally empty shell has one too.", "Energies are from the valence-band top, and states are counted down to −12 eV. A shell may have gaps between its marks, so its centre is a mean and needn't be a level. Weight in a distant band can pull a mark far out, and the centre too.", "The shares of the highest filled and the lowest empty state are means over any states that are degenerate with them. Those within 0.3 eV can differ, since a flatter band nearby can outweigh that state.", "The rest of the states lies in shells that aren't named, such as most elements' outer s, or in no orbital, as between the atoms.", "The remaining notes are on the crystal's structure and ground state.", "In a crystal of molecules, the gap in r²SCAN+rVV10 was typically 35 to 45% narrower than by G₀W₀ in our tests."], "caution": "Some of these results are doubtful; see the notes after them.", "values": {"filled_shells": {"C 2p": {"electrons_per_atom": 2.7, "centre_eV": -5.62, "lower_mark_eV": -9.9, "upper_mark_eV": -1.9}, "H 1s": {"electrons_per_atom": 0.7, "centre_eV": -6.83, "lower_mark_eV": -10.4, "upper_mark_eV": -4.2}, "N 2p": {"electrons_per_atom": 3.5, "centre_eV": -5.14, "lower_mark_eV": -9.8, "upper_mark_eV": -1.2}}, "shares_within_0.3_eV_of_the_valence_band_top_percent": {"C 2p": 57, "N 2p": 40, "the rest": 2}, "shares_within_0.3_eV_of_the_conduction_band_bottom_percent": {"C 2p": 73, "N 2p": 19, "H 1s": 1, "the rest": 7}, "shares_of_the_highest_filled_state_percent": {"C 2p": 54, "N 2p": 44, "the rest": 2}, "shares_of_the_lowest_empty_state_percent": {"C 2p": 68, "N 2p": 21, "H 1s": 2, "the rest": 9}}, "structure": {"cell": {"a": 7.433, "b": 8.769, "c": 10.249, "alpha": 103.21, "beta": 97.76, "gamma": 102.97}, "sites": [["C", "2i", -0.0034, 0.3377, 0.4673], ["C", "2i", 0.0069, 0.5823, 0.6344], ["C", "2i", 0.0042, 0.4178, 0.6035], ["C", "2i", 0.097, 0.3753, 0.8316], ["C", "2i", 0.1571, 0.2973, 0.0295], ["C", "2i", 0.2244, 0.5286, 0.8927], ["C", "2i", 0.2608, 0.0924, 0.5509], ["C", "2i", 0.2798, 0.4463, 0.099], ["C", "2i", 0.3138, 0.5634, 0.027], ["C", "2i", 0.3064, 0.9645, 0.9652], ["C", "2i", 0.3264, 0.0832, 0.3365], ["C", "2i", 0.3917, 0.006, 0.1034], ["C", "2i", 0.4024, 0.2335, 0.6118], ["C", "2i", 0.4119, 0.9584, 0.8636], ["C", "2i", 0.4689, 0.2296, 0.3887], ["C", "2i", 0.493, 0.6966, 0.4728], ["H", "2i", -0.0019, 0.2112, 0.4419], ["H", "2i", 0.0048, 0.6467, 0.7375], ["H", "2i", 0.0668, 0.7942, 0.3379], ["H", "2i", 0.1305, 0.2008, 0.0804], ["H", "2i", 0.1504, 0.9128, 0.1703], ["H", "2i", 0.17, 0.0377, 0.6118], ["H", "2i", 0.1547, 0.9393, 0.9373], ["H", "2i", 0.2541, 0.6178, 0.836], ["H", "2i", 0.3477, 0.4679, 0.2042], ["H", "2i", 0.3412, 0.9297, 0.7581], ["H", "2i", 0.3831, 0.5838, 0.432], ["H", "2i", 0.4118, 0.6817, 0.0741], ["H", "2i", 0.4254, 0.2881, 0.7206], ["H", "2i", 0.4543, 0.7157, 0.6788], ["N", "2i", -0.0009, 0.3278, 0.6997], ["N", "2i", 0.0664, 0.2609, 0.9002], ["N", "2i", 0.2224, 0.0171, 0.4175], ["N", "2i", 0.277, 0.0016, 0.2004]], "relaxed_in": "r²SCAN+rVV10", "starting_structure": "a measured one from the Crystallography Open Database"}, "ground_state": {"method": "r²SCAN+rVV10", "program": "our DFT code", "energy_above_hull_meV_per_atom": 183, "magnetic_order": "none"}, "notes_on_the_results": {"notes": ["What a shell has below the lowest energy that is counted, as in the 2s bands of N, O and F, is left out, so its count can be short. That limit may run through a band here, so the marks and centres of H 1s may depend on it.", "The remaining notes are on the crystal's structure and ground state.", "Its volume ends 6% smaller than in the measured structure from which it began. The calculation leaves out thermal and zero-point expansion."]}, "run_times": {"this_property": ["Our DFT code, r²SCAN+rVV10 single point with density of states (68 atoms, 36 k-points, 336-point k-mesh for the density of states): 2.5 min on 16 vCPUs (AMD EPYC)."]}}